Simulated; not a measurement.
{"formula": "MgSeO4", "space_group": "Cmcm", "property": "vacancy", "of": {"defect": "Mg vacancy", "charge": 0}, "method": {"name": "r²SCAN supercell, relaxed in a fixed cell", "program": "dft", "known_error": "In 25 pure metals the vacancy's energy was 0.3 eV from the measured one on average and up to 1.1 eV off, and five vacancies other than O's in compounds with a gap were 0.2 to 1.1 eV too low; no alloy or metallic compound was checked, and of magnetic compounds only two oxides, whose O vacancies were 0.3 and 0.9 eV too high."}, "notes": ["It is in a supercell of 96 atoms that repeats every 10.9 Å.", "In the compound the chemical potential of Mg is at most its element's, and wherever it is lower, the vacancy costs less by as much.", "Only the neutral defect was calculated, though in a crystal with a gap a charged one may cost less.", "The remaining notes are on the crystal's structure and ground state.", "The gap in r²SCAN is typically 20 to 30% too narrow, by our tests."], "caution": "Some of these results are doubtful; see the notes after them.", "values": {"formation_energy_with_its_atom_put_in_its_element_eV": 10.29, "the_same_with_no_atom_moved_eV": 11.13, "element_as": "hcp Mg (space group P6_3/mmc)", "change_of_net_moment_muB": 2.0}, "structure": {"cell": {"a": 5.441, "b": 8.197, "c": 6.504}, "sites": [["Mg", "4a", 0, 0, 0], ["Se", "4c", 0, 0.3517, 0.25], ["O", "8f", 0, 0.2444, 0.0406], ["O", "8g", 0.2472, 0.4717, 0.25]], "relaxed_in": "r²SCAN", "starting_structure": "a calculated one from the Materials Project"}, "ground_state": {"method": "r²SCAN", "program": "dft", "energy_above_hull_meV_per_atom": 0, "magnetic_order": "none"}, "notes_on_the_results": {"notes": ["Relaxing moves the nearest atoms: 6 O by 0.15 Å outwards on average.", "The crystal's gap in r²SCAN is 4.03 eV, and the vacancy leaves 2.0 empty states in it, about 0.5 eV above the valence band.", "Many real oxides, nitrides and halides trap a hole on one or two anions beside a cation's vacancy, and a functional without exact exchange tends to spread it. So such a vacancy's empty levels may lie much deeper in the gap, and nothing here shows that it is a shallow acceptor.", "A learned potential (PET-OMat) gave DFT its first guess. It also pushed the atoms around this vacancy to look for other minima, and the lowest that it reached in that way led DFT to a higher form. Four further starting structures for DFT had a new bond between two of the vacancy's anions. Those gave no clearly lower form. Also relaxed: the same site from a pushed guess, 0.80 eV higher (its largest move is O's 2.79 Å, its shortest new contact is O–O at 1.36 Å and its highest filled level lies about 0.4 eV above the valence band); the same site from a starting structure with bonded anions, 1.09 eV higher (its largest move is O's 0.99 Å and its shortest new contact is O–O at 1.41 Å)."]}, "run_times": {"this_property": ["The learned potential PET-OMat, relaxations of a supercell with a vacancy (95 atoms, 1 defect position): 3.0 min on 16 vCPUs (AMD EPYC).", "r²SCAN relaxation in a fixed cell, 11 runs (8 k-points): from 20 s (96 atoms, 5 steps) to 2.0 min (95 atoms, spin-polarised, 9 steps) on 16 vCPUs (AMD EPYC), summing to 13 min.", "r²SCAN single point, 23 runs (95 atoms, spin-polarised): from 23 s to 65 s (both of those: 8 k-points) on 16 vCPUs (AMD EPYC), summing to 16 min.", "r²SCAN single point, 2 runs (12 atoms): 7 s (64 k-points) and 11 s (128 k-points) on 4 vCPUs (AMD EPYC).", "Together these used 8.6 vCPU-hours.", "Its runs, timed or not, include those on the perfect crystal, but not any shared ones behind its element's energy."]}}